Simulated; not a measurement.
{"series": "Pairs of H in oxygen vacancies in amorphous In–Ga oxide (In:Ga = 1:1)", "what_changes": "the site, named by the metals about the O that was taken out", "about": "These values are gathered from the members' own records, and the series may have further members that aren't given here. A pair of members is compared in the methods that have both. The methods disagree on it if two put it in opposite orders, each by more than any stated margin, and it's otherwise too close to tell if one is within that margin. Signs are counted likewise. A percentage is null where the mean size is within the margin. Agreement between methods doesn't show that they're right.", "quantities": [{"quantity": "the level (+2/0) from the conduction edge, in eV", "methods_and_checks": ["Plane-wave PAW DFT, in periodic amorphous cells of about 72 metal atoms that a learned potential quenched and r²SCAN relaxed. r²SCAN found the structures, and the hybrids are single points there. DD-PBE0 has 1/ε∞ of exact exchange, and HISS is a double range-separated hybrid. \"HSE06, relaxed\" is no single point, but has each structure converged again in HSE06. At each charge DFT relaxed starting structures about the site, and for a full shell that stayed there a learned potential proposed more. The lowest form at the site was taken, which needn't be the lowest in the cell. Where hops were searched, it then settled, step by step, into any lower minimum that it reaches with its electrons kept, either over less than 0.2 eV or, if that minimum is no hop away, by a way no higher than its lowest hop. Values are for the settled form unless they say otherwise. At charge 0 only forms with both H on metals were searched, and others may lie lower. At +2, which was searched less widely, the pair is H₂, or one H on metal with a hydroxyl near it. A formation energy has the Fermi level at the conduction edge, counts O from ½O₂ and H from ½H₂ at rest, and has Kumagai and Oba's correction for a charge's images. A level (q/q′) is the Fermi level at which those charges tie. Levels are counted from the same method's conduction edge in the perfect cell, with its atoms at rest, so a negative one is in the gap and a positive one in the band. A site that has no such form, as one that traps nothing, has no value. From each method's conduction edge, 29 levels lay on average 0.57 eV higher in r²SCAN than in the RPA with G₀W₀'s edge, and 0.40 higher in HSE06 (19 and 14% of G₀W₀'s gap). DD-PBE0's and HISS's differed from the RPA's by 2 and 5% of it (root mean squares), though their gaps are 17% wider. In a larger sample r²SCAN's offset from the RPA was about 60% greater in Ga₂O₃ than in In-rich films, and HSE06's 35% (from seven and eight levels), so both probably understate a fall in levels with Ga. Shallow forms may ionise in a larger cell, and are commonest in films with little Ga. We found no measured thermodynamic level or formation energy of this defect in an amorphous film, so those and their trends with composition are unchecked. HSE06's gap of amorphous InGaZnO₄ is 21% under measured ones, and DD-PBE0's and HISS's are 8 to 9% over."], "members": [{"member": "cell 1, site 140 (InGa2)", "r²SCAN": 0.89, "HSE06": 0.68, "DD-PBE0": 0.26, "HISS": 0.22, "HSE06, relaxed": 0.64}, {"member": "cell 2, site 133 (InGa2)", "r²SCAN": 0.62, "HSE06": 0.56, "DD-PBE0": 0.17, "HISS": 0.31}, {"member": "cell 3, site 111 (InGa2)", "r²SCAN": 0.54, "HSE06": 0.4, "DD-PBE0": -0.01, "HISS": -0.01, "HSE06, relaxed": 0.35}, {"member": "cell 4, site 131 (In2Ga)", "r²SCAN": 0.53, "HSE06": 0.34, "DD-PBE0": -0.07, "HISS": -0.08, "HSE06, relaxed": 0.31}, {"member": "cell 5, site 122 (In2Ga2)", "r²SCAN": 0.96, "HSE06": 0.83, "DD-PBE0": 0.45, "HISS": 0.58, "HSE06, relaxed": 0.79}, {"member": "cell 6, site 79 (In3Ga)", "r²SCAN": 0.44, "HSE06": 0.29, "DD-PBE0": -0.1, "HISS": -0.05, "HSE06, relaxed": 0.24}, {"member": "cell 7, site 116 (Ga3)", "r²SCAN": 0.6, "HSE06": 0.39, "DD-PBE0": -0.03, "HISS": -0.08, "HSE06, relaxed": 0.36}, {"member": "cell 8, site 73 (In2Ga)", "r²SCAN": 0.48, "HSE06": 0.29, "DD-PBE0": -0.12, "HISS": -0.09, "HSE06, relaxed": 0.24}], "agreement": {"margin": 0.05, "all methods": {"on_each_member's_sign": {"agree": 3, "disagree": 4, "too_close_to_tell": 1}, "on_each_pair's_order": {"agree": 17, "disagree": 2, "too_close_to_tell": 9}}, "HSE06 against r²SCAN": {"on_each_member's_sign": {"agree": 8, "disagree": 0}, "on_each_pair's_order": {"agree": 21, "disagree": 0, "too_close_to_tell": 7}, "mean_difference": -0.16, "mean_absolute_difference_as_percent_of_the_mean_size": 25.3, "mean_absolute_difference_in_changes_between_members_as_percent_of_their_mean_size": 27.2}, "DD-PBE0 against r²SCAN": {"on_each_member's_sign": {"agree": 3, "disagree": 3, "too_close_to_tell": 2}, "on_each_pair's_order": {"agree": 21, "disagree": 0, "too_close_to_tell": 7}, "mean_difference": -0.564, "mean_absolute_difference_as_percent_of_the_mean_size": 89.1, "mean_absolute_difference_in_changes_between_members_as_percent_of_their_mean_size": 34.7}, "HISS against r²SCAN": {"on_each_member's_sign": {"agree": 3, "disagree": 3, "too_close_to_tell": 2}, "on_each_pair's_order": {"agree": 17, "disagree": 2, "too_close_to_tell": 9}, "mean_difference": -0.532, "mean_absolute_difference_as_percent_of_the_mean_size": 84.2, "mean_absolute_difference_in_changes_between_members_as_percent_of_their_mean_size": 73.4}, "HSE06, relaxed against r²SCAN": {"on_each_member's_sign": {"agree": 7, "disagree": 0}, "on_each_pair's_order": {"agree": 16, "disagree": 0, "too_close_to_tell": 5}, "mean_difference": -0.216, "mean_absolute_difference_as_percent_of_the_mean_size": 34.0, "mean_absolute_difference_in_changes_between_members_as_percent_of_their_mean_size": 15.5}}}, {"quantity": "the level (+2/0) from the conduction edge once each charge has made the most downhill of its lowest few hops, if any, in eV", "methods_and_checks": ["Plane-wave PAW DFT, in periodic amorphous cells of about 72 metal atoms that a learned potential quenched and r²SCAN relaxed. r²SCAN found the structures, and the hybrids are single points there. DD-PBE0 has 1/ε∞ of exact exchange, and HISS is a double range-separated hybrid. \"HSE06, relaxed\" is no single point, but has each structure converged again in HSE06. At each charge DFT relaxed starting structures about the site, and for a full shell that stayed there a learned potential proposed more. The lowest form at the site was taken, which needn't be the lowest in the cell. Where hops were searched, it then settled, step by step, into any lower minimum that it reaches with its electrons kept, either over less than 0.2 eV or, if that minimum is no hop away, by a way no higher than its lowest hop. Values are for the settled form unless they say otherwise. At charge 0 only forms with both H on metals were searched, and others may lie lower. At +2, which was searched less widely, the pair is H₂, or one H on metal with a hydroxyl near it. A formation energy has the Fermi level at the conduction edge, counts O from ½O₂ and H from ½H₂ at rest, and has Kumagai and Oba's correction for a charge's images. A level (q/q′) is the Fermi level at which those charges tie. Levels are counted from the same method's conduction edge in the perfect cell, with its atoms at rest, so a negative one is in the gap and a positive one in the band. A site that has no such form, as one that traps nothing, has no value. From each method's conduction edge, 29 levels lay on average 0.57 eV higher in r²SCAN than in the RPA with G₀W₀'s edge, and 0.40 higher in HSE06 (19 and 14% of G₀W₀'s gap). DD-PBE0's and HISS's differed from the RPA's by 2 and 5% of it (root mean squares), though their gaps are 17% wider. In a larger sample r²SCAN's offset from the RPA was about 60% greater in Ga₂O₃ than in In-rich films, and HSE06's 35% (from seven and eight levels), so both probably understate a fall in levels with Ga. Shallow forms may ionise in a larger cell, and are commonest in films with little Ga. We found no measured thermodynamic level or formation energy of this defect in an amorphous film, so those and their trends with composition are unchecked. HSE06's gap of amorphous InGaZnO₄ is 21% under measured ones, and DD-PBE0's and HISS's are 8 to 9% over."], "members": [{"member": "cell 1, site 140 (InGa2)", "r²SCAN": 0.73, "HSE06": 0.61, "DD-PBE0": 0.21, "HISS": 0.24, "HSE06, relaxed": 0.56}, {"member": "cell 2, site 133 (InGa2)", "r²SCAN": 0.62, "HSE06": 0.56, "DD-PBE0": 0.17, "HISS": 0.31}, {"member": "cell 3, site 111 (InGa2)", "r²SCAN": 0.54, "HSE06": 0.4, "DD-PBE0": -0.01, "HISS": -0.01, "HSE06, relaxed": 0.35}, {"member": "cell 4, site 131 (In2Ga)", "r²SCAN": 0.53, "HSE06": 0.34, "DD-PBE0": -0.07, "HISS": -0.08, "HSE06, relaxed": 0.31}, {"member": "cell 5, site 122 (In2Ga2)", "r²SCAN": 0.96, "HSE06": 0.83, "DD-PBE0": 0.45, "HISS": 0.58, "HSE06, relaxed": 0.79}, {"member": "cell 6, site 79 (In3Ga)", "r²SCAN": 0.24, "HSE06": 0.1, "DD-PBE0": -0.31, "HISS": -0.28, "HSE06, relaxed": 0.05}, {"member": "cell 7, site 116 (Ga3)", "r²SCAN": 0.6, "HSE06": 0.39, "DD-PBE0": -0.03, "HISS": -0.08, "HSE06, relaxed": 0.36}, {"member": "cell 8, site 73 (In2Ga)", "r²SCAN": 0.48, "HSE06": 0.29, "DD-PBE0": -0.12, "HISS": -0.09, "HSE06, relaxed": 0.24}], "agreement": {"margin": 0.05, "all methods": {"on_each_member's_sign": {"agree": 3, "disagree": 4, "too_close_to_tell": 1}, "on_each_pair's_order": {"agree": 21, "disagree": 2, "too_close_to_tell": 5}}, "HSE06 against r²SCAN": {"on_each_member's_sign": {"agree": 8, "disagree": 0}, "on_each_pair's_order": {"agree": 22, "disagree": 0, "too_close_to_tell": 6}, "mean_difference": -0.147, "mean_absolute_difference_as_percent_of_the_mean_size": 25.1, "mean_absolute_difference_in_changes_between_members_as_percent_of_their_mean_size": 23.9}, "DD-PBE0 against r²SCAN": {"on_each_member's_sign": {"agree": 3, "disagree": 3, "too_close_to_tell": 2}, "on_each_pair's_order": {"agree": 22, "disagree": 0, "too_close_to_tell": 6}, "mean_difference": -0.551, "mean_absolute_difference_as_percent_of_the_mean_size": 93.8, "mean_absolute_difference_in_changes_between_members_as_percent_of_their_mean_size": 29.5}, "HISS against r²SCAN": {"on_each_member's_sign": {"agree": 3, "disagree": 4, "too_close_to_tell": 1}, "on_each_pair's_order": {"agree": 21, "disagree": 2, "too_close_to_tell": 5}, "mean_difference": -0.514, "mean_absolute_difference_as_percent_of_the_mean_size": 87.4, "mean_absolute_difference_in_changes_between_members_as_percent_of_their_mean_size": 60.6}, "HSE06, relaxed against r²SCAN": {"on_each_member's_sign": {"agree": 6, "disagree": 0, "too_close_to_tell": 1}, "on_each_pair's_order": {"agree": 17, "disagree": 0, "too_close_to_tell": 4}, "mean_difference": -0.203, "mean_absolute_difference_as_percent_of_the_mean_size": 34.8, "mean_absolute_difference_in_changes_between_members_as_percent_of_their_mean_size": 13.9}}}, {"quantity": "the formation energy at charge +2, in eV", "methods_and_checks": ["Plane-wave PAW DFT, in periodic amorphous cells of about 72 metal atoms that a learned potential quenched and r²SCAN relaxed. r²SCAN found the structures, and the hybrids are single points there. DD-PBE0 has 1/ε∞ of exact exchange, and HISS is a double range-separated hybrid. \"HSE06, relaxed\" is no single point, but has each structure converged again in HSE06. At each charge DFT relaxed starting structures about the site, and for a full shell that stayed there a learned potential proposed more. The lowest form at the site was taken, which needn't be the lowest in the cell. Where hops were searched, it then settled, step by step, into any lower minimum that it reaches with its electrons kept, either over less than 0.2 eV or, if that minimum is no hop away, by a way no higher than its lowest hop. Values are for the settled form unless they say otherwise. At charge 0 only forms with both H on metals were searched, and others may lie lower. At +2, which was searched less widely, the pair is H₂, or one H on metal with a hydroxyl near it. A formation energy has the Fermi level at the conduction edge, counts O from ½O₂ and H from ½H₂ at rest, and has Kumagai and Oba's correction for a charge's images. A level (q/q′) is the Fermi level at which those charges tie. Levels are counted from the same method's conduction edge in the perfect cell, with its atoms at rest, so a negative one is in the gap and a positive one in the band. A site that has no such form, as one that traps nothing, has no value. From each method's conduction edge, 29 levels lay on average 0.57 eV higher in r²SCAN than in the RPA with G₀W₀'s edge, and 0.40 higher in HSE06 (19 and 14% of G₀W₀'s gap). DD-PBE0's and HISS's differed from the RPA's by 2 and 5% of it (root mean squares), though their gaps are 17% wider. In a larger sample r²SCAN's offset from the RPA was about 60% greater in Ga₂O₃ than in In-rich films, and HSE06's 35% (from seven and eight levels), so both probably understate a fall in levels with Ga. Shallow forms may ionise in a larger cell, and are commonest in films with little Ga. We found no measured thermodynamic level or formation energy of this defect in an amorphous film, so those and their trends with composition are unchecked. HSE06's gap of amorphous InGaZnO₄ is 21% under measured ones, and DD-PBE0's and HISS's are 8 to 9% over."], "members": [{"member": "cell 1, site 140 (InGa2)", "r²SCAN": 2.47, "HSE06": 2.63, "DD-PBE0": 3.44, "HISS": 3.56, "HSE06, relaxed": 2.71}, {"member": "cell 2, site 133 (InGa2)", "r²SCAN": 2.84, "HSE06": 3.02, "DD-PBE0": 3.85, "HISS": 4.02}, {"member": "cell 3, site 111 (InGa2)", "r²SCAN": 3.21, "HSE06": 3.39, "DD-PBE0": 4.22, "HISS": 4.4, "HSE06, relaxed": 3.48}, {"member": "cell 4, site 131 (In2Ga)", "r²SCAN": 3.08, "HSE06": 3.36, "DD-PBE0": 4.2, "HISS": 4.43, "HSE06, relaxed": 3.42}, {"member": "cell 5, site 122 (In2Ga2)", "r²SCAN": 2.5, "HSE06": 2.63, "DD-PBE0": 3.43, "HISS": 3.49, "HSE06, relaxed": 2.7}, {"member": "cell 6, site 79 (In3Ga)", "r²SCAN": 3.16, "HSE06": 3.32, "DD-PBE0": 4.13, "HISS": 4.26, "HSE06, relaxed": 3.42}, {"member": "cell 7, site 116 (Ga3)", "r²SCAN": 2.63, "HSE06": 2.96, "DD-PBE0": 3.81, "HISS": 4.1, "HSE06, relaxed": 3.0}, {"member": "cell 8, site 73 (In2Ga)", "r²SCAN": 2.85, "HSE06": 3.05, "DD-PBE0": 3.85, "HISS": 3.99, "HSE06, relaxed": 3.12}], "agreement": {"margin": 0.05, "all methods": {"on_each_member's_sign": {"agree": 8, "disagree": 0}, "on_each_pair's_order": {"agree": 21, "disagree": 3, "too_close_to_tell": 4}}, "HSE06 against r²SCAN": {"on_each_member's_sign": {"agree": 8, "disagree": 0}, "on_each_pair's_order": {"agree": 23, "disagree": 0, "too_close_to_tell": 5}, "mean_difference": 0.202, "mean_absolute_difference_as_percent_of_the_mean_size": 7.1, "mean_absolute_difference_in_changes_between_members_as_percent_of_their_mean_size": 21.5}, "DD-PBE0 against r²SCAN": {"on_each_member's_sign": {"agree": 8, "disagree": 0}, "on_each_pair's_order": {"agree": 21, "disagree": 1, "too_close_to_tell": 6}, "mean_difference": 1.02, "mean_absolute_difference_as_percent_of_the_mean_size": 36.0, "mean_absolute_difference_in_changes_between_members_as_percent_of_their_mean_size": 26.7}, "HISS against r²SCAN": {"on_each_member's_sign": {"agree": 8, "disagree": 0}, "on_each_pair's_order": {"agree": 21, "disagree": 3, "too_close_to_tell": 4}, "mean_difference": 1.19, "mean_absolute_difference_as_percent_of_the_mean_size": 41.8, "mean_absolute_difference_in_changes_between_members_as_percent_of_their_mean_size": 50.5}, "HSE06, relaxed against r²SCAN": {"on_each_member's_sign": {"agree": 7, "disagree": 0}, "on_each_pair's_order": {"agree": 18, "disagree": 0, "too_close_to_tell": 3}, "mean_difference": 0.279, "mean_absolute_difference_as_percent_of_the_mean_size": 9.8, "mean_absolute_difference_in_changes_between_members_as_percent_of_their_mean_size": 18.0}}}, {"quantity": "the formation energy at charge 0, in eV", "methods_and_checks": ["Plane-wave PAW DFT, in periodic amorphous cells of about 72 metal atoms that a learned potential quenched and r²SCAN relaxed. r²SCAN found the structures, and the hybrids are single points there. DD-PBE0 has 1/ε∞ of exact exchange, and HISS is a double range-separated hybrid. \"HSE06, relaxed\" is no single point, but has each structure converged again in HSE06. At each charge DFT relaxed starting structures about the site, and for a full shell that stayed there a learned potential proposed more. The lowest form at the site was taken, which needn't be the lowest in the cell. Where hops were searched, it then settled, step by step, into any lower minimum that it reaches with its electrons kept, either over less than 0.2 eV or, if that minimum is no hop away, by a way no higher than its lowest hop. Values are for the settled form unless they say otherwise. At charge 0 only forms with both H on metals were searched, and others may lie lower. At +2, which was searched less widely, the pair is H₂, or one H on metal with a hydroxyl near it. A formation energy has the Fermi level at the conduction edge, counts O from ½O₂ and H from ½H₂ at rest, and has Kumagai and Oba's correction for a charge's images. A level (q/q′) is the Fermi level at which those charges tie. Levels are counted from the same method's conduction edge in the perfect cell, with its atoms at rest, so a negative one is in the gap and a positive one in the band. A site that has no such form, as one that traps nothing, has no value. From each method's conduction edge, 29 levels lay on average 0.57 eV higher in r²SCAN than in the RPA with G₀W₀'s edge, and 0.40 higher in HSE06 (19 and 14% of G₀W₀'s gap). DD-PBE0's and HISS's differed from the RPA's by 2 and 5% of it (root mean squares), though their gaps are 17% wider. In a larger sample r²SCAN's offset from the RPA was about 60% greater in Ga₂O₃ than in In-rich films, and HSE06's 35% (from seven and eight levels), so both probably understate a fall in levels with Ga. Shallow forms may ionise in a larger cell, and are commonest in films with little Ga. We found no measured thermodynamic level or formation energy of this defect in an amorphous film, so those and their trends with composition are unchecked. HSE06's gap of amorphous InGaZnO₄ is 21% under measured ones, and DD-PBE0's and HISS's are 8 to 9% over."], "members": [{"member": "cell 1, site 140 (InGa2)", "r²SCAN": 4.25, "HSE06": 3.98, "DD-PBE0": 3.96, "HISS": 4.0, "HSE06, relaxed": 4.0}, {"member": "cell 2, site 133 (InGa2)", "r²SCAN": 4.08, "HSE06": 4.14, "DD-PBE0": 4.19, "HISS": 4.64, "HSE06, relaxed": 4.14}, {"member": "cell 3, site 111 (InGa2)", "r²SCAN": 4.28, "HSE06": 4.18, "DD-PBE0": 4.2, "HISS": 4.39, "HSE06, relaxed": 4.18}, {"member": "cell 4, site 131 (In2Ga)", "r²SCAN": 4.14, "HSE06": 4.04, "DD-PBE0": 4.05, "HISS": 4.28, "HSE06, relaxed": 4.04}, {"member": "cell 5, site 122 (In2Ga2)", "r²SCAN": 4.41, "HSE06": 4.3, "DD-PBE0": 4.33, "HISS": 4.65, "HSE06, relaxed": 4.29}, {"member": "cell 6, site 79 (In3Ga)", "r²SCAN": 4.04, "HSE06": 3.91, "DD-PBE0": 3.92, "HISS": 4.16, "HSE06, relaxed": 3.91}, {"member": "cell 7, site 116 (Ga3)", "r²SCAN": 3.84, "HSE06": 3.74, "DD-PBE0": 3.74, "HISS": 3.94, "HSE06, relaxed": 3.72}, {"member": "cell 8, site 73 (In2Ga)", "r²SCAN": 3.81, "HSE06": 3.62, "DD-PBE0": 3.62, "HISS": 3.8, "HSE06, relaxed": 3.61}], "agreement": {"margin": 0.05, "all methods": {"on_each_member's_sign": {"agree": 8, "disagree": 0}, "on_each_pair's_order": {"agree": 19, "disagree": 5, "too_close_to_tell": 4}}, "HSE06 against r²SCAN": {"on_each_member's_sign": {"agree": 8, "disagree": 0}, "on_each_pair's_order": {"agree": 21, "disagree": 3, "too_close_to_tell": 4}, "mean_difference": -0.118, "mean_absolute_difference_as_percent_of_the_mean_size": 3.2, "mean_absolute_difference_in_changes_between_members_as_percent_of_their_mean_size": 40.3}, "DD-PBE0 against r²SCAN": {"on_each_member's_sign": {"agree": 8, "disagree": 0}, "on_each_pair's_order": {"agree": 20, "disagree": 3, "too_close_to_tell": 5}, "mean_difference": -0.105, "mean_absolute_difference_as_percent_of_the_mean_size": 3.2, "mean_absolute_difference_in_changes_between_members_as_percent_of_their_mean_size": 49.1}, "HISS against r²SCAN": {"on_each_member's_sign": {"agree": 8, "disagree": 0}, "on_each_pair's_order": {"agree": 19, "disagree": 5, "too_close_to_tell": 4}, "mean_difference": 0.126, "mean_absolute_difference_as_percent_of_the_mean_size": 4.7, "mean_absolute_difference_in_changes_between_members_as_percent_of_their_mean_size": 99.4}, "HSE06, relaxed against r²SCAN": {"on_each_member's_sign": {"agree": 8, "disagree": 0}, "on_each_pair's_order": {"agree": 21, "disagree": 2, "too_close_to_tell": 5}, "mean_difference": -0.12, "mean_absolute_difference_as_percent_of_the_mean_size": 3.3, "mean_absolute_difference_in_changes_between_members_as_percent_of_their_mean_size": 38.9}}}, {"quantity": "the energy of filling the same site's vacancy from H₂, from charge 0 to 0, for each H and with electrons at the conduction edge, in eV", "methods_and_checks": ["Plane-wave PAW DFT, in periodic amorphous cells of about 72 metal atoms that a learned potential quenched and r²SCAN relaxed. r²SCAN found the structures, and the hybrids are single points there. DD-PBE0 has 1/ε∞ of exact exchange, and HISS is a double range-separated hybrid. \"HSE06, relaxed\" is no single point, but has each structure converged again in HSE06. At each charge DFT relaxed starting structures about the site, and for a full shell that stayed there a learned potential proposed more. The lowest form at the site was taken, which needn't be the lowest in the cell. Where hops were searched, it then settled, step by step, into any lower minimum that it reaches with its electrons kept, either over less than 0.2 eV or, if that minimum is no hop away, by a way no higher than its lowest hop. Values are for the settled form unless they say otherwise. At charge 0 only forms with both H on metals were searched, and others may lie lower. At +2, which was searched less widely, the pair is H₂, or one H on metal with a hydroxyl near it. A formation energy has the Fermi level at the conduction edge, counts O from ½O₂ and H from ½H₂ at rest, and has Kumagai and Oba's correction for a charge's images. A level (q/q′) is the Fermi level at which those charges tie. Levels are counted from the same method's conduction edge in the perfect cell, with its atoms at rest, so a negative one is in the gap and a positive one in the band. A site that has no such form, as one that traps nothing, has no value. From each method's conduction edge, 29 levels lay on average 0.57 eV higher in r²SCAN than in the RPA with G₀W₀'s edge, and 0.40 higher in HSE06 (19 and 14% of G₀W₀'s gap). DD-PBE0's and HISS's differed from the RPA's by 2 and 5% of it (root mean squares), though their gaps are 17% wider. In a larger sample r²SCAN's offset from the RPA was about 60% greater in Ga₂O₃ than in In-rich films, and HSE06's 35% (from seven and eight levels), so both probably understate a fall in levels with Ga. Shallow forms may ionise in a larger cell, and are commonest in films with little Ga. We found no measured thermodynamic level or formation energy of this defect in an amorphous film, so those and their trends with composition are unchecked. HSE06's gap of amorphous InGaZnO₄ is 21% under measured ones, and DD-PBE0's and HISS's are 8 to 9% over."], "members": [{"member": "cell 1, site 140 (InGa2)", "r²SCAN": 0.23, "HSE06": 0.19, "HISS": -0.07, "HSE06, relaxed": 0.19}, {"member": "cell 3, site 111 (InGa2)", "r²SCAN": 0.09, "HSE06": 0.1, "DD-PBE0": 0.07, "HISS": -0.07, "HSE06, relaxed": 0.09}, {"member": "cell 4, site 131 (In2Ga)", "r²SCAN": 0.04, "HSE06": 0.06, "DD-PBE0": 0.03, "HISS": -0.07}, {"member": "cell 5, site 122 (In2Ga2)", "r²SCAN": 0.09, "HSE06": 0.09, "DD-PBE0": 0.05, "HISS": -0.09, "HSE06, relaxed": 0.1}, {"member": "cell 6, site 79 (In3Ga)", "r²SCAN": 0.31, "HSE06": 0.35, "DD-PBE0": 0.33, "HISS": 0.25, "HSE06, relaxed": 0.35}, {"member": "cell 7, site 116 (Ga3)", "r²SCAN": -0.16, "HSE06": -0.14, "DD-PBE0": -0.18, "HISS": -0.3, "HSE06, relaxed": -0.15}, {"member": "cell 8, site 73 (In2Ga)", "r²SCAN": -0.15, "HSE06": -0.15, "DD-PBE0": -0.18, "HISS": -0.31, "HSE06, relaxed": -0.16}]}, {"quantity": "the energy of filling the same site's vacancy from H₂, from charge +2 to 0, for each H and with electrons at the conduction edge, in eV", "methods_and_checks": ["Plane-wave PAW DFT, in periodic amorphous cells of about 72 metal atoms that a learned potential quenched and r²SCAN relaxed. r²SCAN found the structures, and the hybrids are single points there. DD-PBE0 has 1/ε∞ of exact exchange, and HISS is a double range-separated hybrid. \"HSE06, relaxed\" is no single point, but has each structure converged again in HSE06. At each charge DFT relaxed starting structures about the site, and for a full shell that stayed there a learned potential proposed more. The lowest form at the site was taken, which needn't be the lowest in the cell. Where hops were searched, it then settled, step by step, into any lower minimum that it reaches with its electrons kept, either over less than 0.2 eV or, if that minimum is no hop away, by a way no higher than its lowest hop. Values are for the settled form unless they say otherwise. At charge 0 only forms with both H on metals were searched, and others may lie lower. At +2, which was searched less widely, the pair is H₂, or one H on metal with a hydroxyl near it. A formation energy has the Fermi level at the conduction edge, counts O from ½O₂ and H from ½H₂ at rest, and has Kumagai and Oba's correction for a charge's images. A level (q/q′) is the Fermi level at which those charges tie. Levels are counted from the same method's conduction edge in the perfect cell, with its atoms at rest, so a negative one is in the gap and a positive one in the band. A site that has no such form, as one that traps nothing, has no value. From each method's conduction edge, 29 levels lay on average 0.57 eV higher in r²SCAN than in the RPA with G₀W₀'s edge, and 0.40 higher in HSE06 (19 and 14% of G₀W₀'s gap). DD-PBE0's and HISS's differed from the RPA's by 2 and 5% of it (root mean squares), though their gaps are 17% wider. In a larger sample r²SCAN's offset from the RPA was about 60% greater in Ga₂O₃ than in In-rich films, and HSE06's 35% (from seven and eight levels), so both probably understate a fall in levels with Ga. Shallow forms may ionise in a larger cell, and are commonest in films with little Ga. We found no measured thermodynamic level or formation energy of this defect in an amorphous film, so those and their trends with composition are unchecked. HSE06's gap of amorphous InGaZnO₄ is 21% under measured ones, and DD-PBE0's and HISS's are 8 to 9% over."], "members": [{"member": "cell 1, site 140 (InGa2)", "r²SCAN": 0.77, "HSE06": 0.58, "DD-PBE0": 0.15, "HISS": 0.09, "HSE06, relaxed": 0.55}, {"member": "cell 3, site 111 (InGa2)", "r²SCAN": 0.35, "HSE06": 0.24, "DD-PBE0": -0.15, "HISS": -0.1, "HSE06, relaxed": 0.2}, {"member": "cell 4, site 131 (In2Ga)", "r²SCAN": 0.55, "HSE06": 0.37, "DD-PBE0": -0.05, "HISS": -0.09, "HSE06, relaxed": 0.34}, {"member": "cell 5, site 122 (In2Ga2)", "r²SCAN": 0.14, "HSE06": 0.0, "DD-PBE0": -0.41, "HISS": -0.38, "HSE06, relaxed": -0.05}, {"member": "cell 6, site 79 (In3Ga)", "r²SCAN": -0.22, "HSE06": -0.38, "DD-PBE0": -0.8, "HISS": -0.83, "HSE06, relaxed": -0.43}, {"member": "cell 7, site 116 (Ga3)", "r²SCAN": 0.17, "HSE06": -0.03, "DD-PBE0": -0.46, "HISS": -0.54, "HSE06, relaxed": -0.06}, {"member": "cell 8, site 73 (In2Ga)", "r²SCAN": -0.37, "HSE06": -0.55, "DD-PBE0": -0.98, "HISS": -1.09, "HSE06, relaxed": -0.59}], "agreement": {"margin": 0.05, "all methods": {"on_each_member's_sign": {"agree": 3, "disagree": 4}, "on_each_pair's_order": {"agree": 19, "disagree": 0, "too_close_to_tell": 2}}, "HSE06 against r²SCAN": {"on_each_member's_sign": {"agree": 5, "disagree": 0, "too_close_to_tell": 2}, "on_each_pair's_order": {"agree": 20, "disagree": 0, "too_close_to_tell": 1}, "mean_difference": -0.166, "mean_absolute_difference_as_percent_of_the_mean_size": 45.1, "mean_absolute_difference_in_changes_between_members_as_percent_of_their_mean_size": 7.5}, "DD-PBE0 against r²SCAN": {"on_each_member's_sign": {"agree": 3, "disagree": 3, "too_close_to_tell": 1}, "on_each_pair's_order": {"agree": 20, "disagree": 0, "too_close_to_tell": 1}, "mean_difference": -0.584, "mean_absolute_difference_as_percent_of_the_mean_size": 159.1, "mean_absolute_difference_in_changes_between_members_as_percent_of_their_mean_size": 10.8}, "HISS against r²SCAN": {"on_each_member's_sign": {"agree": 3, "disagree": 4}, "on_each_pair's_order": {"agree": 19, "disagree": 0, "too_close_to_tell": 2}, "mean_difference": -0.619, "mean_absolute_difference_as_percent_of_the_mean_size": 168.5, "mean_absolute_difference_in_changes_between_members_as_percent_of_their_mean_size": 24.4}, "HSE06, relaxed against r²SCAN": {"on_each_member's_sign": {"agree": 5, "disagree": 1, "too_close_to_tell": 1}, "on_each_pair's_order": {"agree": 20, "disagree": 0, "too_close_to_tell": 1}, "mean_difference": -0.204, "mean_absolute_difference_as_percent_of_the_mean_size": 55.6, "mean_absolute_difference_in_changes_between_members_as_percent_of_their_mean_size": 6.0}}}, {"quantity": "the barrier of the lowest hop found at charge 0 (H moves among the metals), in eV", "methods_and_checks": ["Plane-wave PAW DFT, in periodic amorphous cells of about 72 metal atoms that a learned potential quenched and r²SCAN relaxed. r²SCAN found the structures, and the hybrids are single points there. DD-PBE0 has 1/ε∞ of exact exchange, and HISS is a double range-separated hybrid. \"HSE06, relaxed\" is no single point, but has each structure converged again in HSE06. At each charge DFT relaxed starting structures about the site, and for a full shell that stayed there a learned potential proposed more. The lowest form at the site was taken, which needn't be the lowest in the cell. Where hops were searched, it then settled, step by step, into any lower minimum that it reaches with its electrons kept, either over less than 0.2 eV or, if that minimum is no hop away, by a way no higher than its lowest hop. Values are for the settled form unless they say otherwise. At charge 0 only forms with both H on metals were searched, and others may lie lower. At +2, which was searched less widely, the pair is H₂, or one H on metal with a hydroxyl near it. A hop moves an O or H by over 1.5 Å to another site, or changes what an H is bonded to. It keeps any trapped electrons at every minimum and saddle on its way, and in r²SCAN has a barrier back of at least 0.15 eV. Its barrier is r²SCAN's highest saddle over the start, with no zero-point energy or correction for images. Where it has several, those within 0.1 eV of that one were tested too, and some lower ones, as where its prefactor is large. Its rate adds the waiting time over any of them that lengthens the wait by a quarter or more in some method. An untested one may still be the slowest. A rate is along that one way, and counts no time in any minimum but the start. A hop's end may fall further. A single hop may be undone, so these aren't the activation energies of diffusion. A hop is a site's lowest of its sort in r²SCAN, even where the defect would sooner ionise. A site has no value where none of that sort was converged, and may have none where its search suggests a lower one, so those that have one needn't be typical. Nor has it one in a method in which the hop is shallow, with a filled level at its start or a counted saddle over the conduction edge or within 0.3 eV of it. Against the RPA at the same structures, 36 barriers of defects with H were on average 12% lower in r²SCAN, and 7 to 8% in HSE06 and DD-PBE0, while HISS's scattered by 12%. For 24 of bare vacancies, the root mean square difference was 5% in HSE06 and DD-PBE0, 10% in r²SCAN and 14% in HISS. Converged again in cells eight times as large, in r²SCAN at the lower cutoff, 61 barriers moved by 0.10 eV (root mean square; 12% of their mean), and most where the defect rearranges the film widely. Nine more had saddles whose filled level lay over r²SCAN's conduction edge or within 0.3 eV of it, and at least four of those ionised. Even with their electrons kept at the defect, the nine fell by 25% on average (17% in HSE06 at those structures), and two by over 75%. We found no measured barrier or rate that is known to be this defect's, so these values are unchecked. Models of films' anneals and transistors' drift that were built on like calculations have missed their tests against measurements."], "members": [{"member": "cell 1, site 140 (InGa2)", "r²SCAN": 0.76, "HSE06": 0.91, "DD-PBE0": 0.95, "HISS": 1.15, "HSE06, relaxed": 0.91}, {"member": "cell 2, site 133 (InGa2)", "r²SCAN": 1.11, "HSE06": 0.91, "DD-PBE0": 0.85, "HISS": 0.57, "HSE06, relaxed": 0.93}, {"member": "cell 3, site 111 (InGa2)", "r²SCAN": 0.84, "HSE06": 0.85, "DD-PBE0": 0.85, "HSE06, relaxed": 0.85}, {"member": "cell 4, site 131 (In2Ga)", "r²SCAN": 1.32, "HSE06": 1.29, "DD-PBE0": 1.29, "HISS": 1.34, "HSE06, relaxed": 1.28}, {"member": "cell 5, site 122 (In2Ga2)", "r²SCAN": 0.27, "HSE06": 0.12, "DD-PBE0": 0.08, "HSE06, relaxed": 0.12}, {"member": "cell 6, site 79 (In3Ga)", "r²SCAN": 1.0, "HSE06": 1.04, "DD-PBE0": 1.05, "HISS": 1.1, "HSE06, relaxed": 1.04}, {"member": "cell 7, site 116 (Ga3)", "r²SCAN": 1.63, "HSE06": 1.64, "DD-PBE0": 1.66, "HISS": 1.73, "HSE06, relaxed": 1.66}, {"member": "cell 8, site 73 (In2Ga)", "r²SCAN": 1.56, "HSE06": 1.65, "DD-PBE0": 1.68, "HISS": 1.77, "HSE06, relaxed": 1.65}]}, {"quantity": "the barrier of the lowest hop found at charge 0 (from two H on metals to H₂), in eV", "methods_and_checks": ["Plane-wave PAW DFT, in periodic amorphous cells of about 72 metal atoms that a learned potential quenched and r²SCAN relaxed. r²SCAN found the structures, and the hybrids are single points there. DD-PBE0 has 1/ε∞ of exact exchange, and HISS is a double range-separated hybrid. \"HSE06, relaxed\" is no single point, but has each structure converged again in HSE06. At each charge DFT relaxed starting structures about the site, and for a full shell that stayed there a learned potential proposed more. The lowest form at the site was taken, which needn't be the lowest in the cell. Where hops were searched, it then settled, step by step, into any lower minimum that it reaches with its electrons kept, either over less than 0.2 eV or, if that minimum is no hop away, by a way no higher than its lowest hop. Values are for the settled form unless they say otherwise. At charge 0 only forms with both H on metals were searched, and others may lie lower. At +2, which was searched less widely, the pair is H₂, or one H on metal with a hydroxyl near it. A hop moves an O or H by over 1.5 Å to another site, or changes what an H is bonded to. It keeps any trapped electrons at every minimum and saddle on its way, and in r²SCAN has a barrier back of at least 0.15 eV. Its barrier is r²SCAN's highest saddle over the start, with no zero-point energy or correction for images. Where it has several, those within 0.1 eV of that one were tested too, and some lower ones, as where its prefactor is large. Its rate adds the waiting time over any of them that lengthens the wait by a quarter or more in some method. An untested one may still be the slowest. A rate is along that one way, and counts no time in any minimum but the start. A hop's end may fall further. A single hop may be undone, so these aren't the activation energies of diffusion. A hop is a site's lowest of its sort in r²SCAN, even where the defect would sooner ionise. A site has no value where none of that sort was converged, and may have none where its search suggests a lower one, so those that have one needn't be typical. Nor has it one in a method in which the hop is shallow, with a filled level at its start or a counted saddle over the conduction edge or within 0.3 eV of it. Against the RPA at the same structures, 36 barriers of defects with H were on average 12% lower in r²SCAN, and 7 to 8% in HSE06 and DD-PBE0, while HISS's scattered by 12%. For 24 of bare vacancies, the root mean square difference was 5% in HSE06 and DD-PBE0, 10% in r²SCAN and 14% in HISS. Converged again in cells eight times as large, in r²SCAN at the lower cutoff, 61 barriers moved by 0.10 eV (root mean square; 12% of their mean), and most where the defect rearranges the film widely. Nine more had saddles whose filled level lay over r²SCAN's conduction edge or within 0.3 eV of it, and at least four of those ionised. Even with their electrons kept at the defect, the nine fell by 25% on average (17% in HSE06 at those structures), and two by over 75%. We found no measured barrier or rate that is known to be this defect's, so these values are unchecked. Models of films' anneals and transistors' drift that were built on like calculations have missed their tests against measurements."], "members": [{"member": "cell 1, site 140 (InGa2)", "HSE06": 1.29, "DD-PBE0": 1.34, "HISS": 1.52, "HSE06, relaxed": 1.29}, {"member": "cell 2, site 133 (InGa2)", "r²SCAN": 1.59, "HSE06": 1.71, "DD-PBE0": 1.78, "HISS": 1.98, "HSE06, relaxed": 1.74}, {"member": "cell 3, site 111 (InGa2)", "r²SCAN": 1.4, "HSE06": 1.49, "DD-PBE0": 1.55, "HISS": 1.81, "HSE06, relaxed": 1.48}, {"member": "cell 4, site 131 (In2Ga)", "HSE06": 1.51, "DD-PBE0": 1.57, "HISS": 1.74, "HSE06, relaxed": 1.51}, {"member": "cell 6, site 79 (In3Ga)", "r²SCAN": 1.28, "HSE06": 1.3, "DD-PBE0": 1.34, "HISS": 1.45, "HSE06, relaxed": 1.3}, {"member": "cell 7, site 116 (Ga3)", "r²SCAN": 1.45, "HSE06": 1.56, "DD-PBE0": 1.61, "HISS": 1.83, "HSE06, relaxed": 1.55}, {"member": "cell 8, site 73 (In2Ga)", "r²SCAN": 1.39, "HSE06": 1.52, "DD-PBE0": 1.58, "HISS": 1.77, "HSE06, relaxed": 1.53}], "agreement": {"margin": 0.05, "all methods": {"on_each_member's_sign": {"agree": 7, "disagree": 0}, "on_each_pair's_order": {"agree": 14, "disagree": 0, "too_close_to_tell": 7}}, "DD-PBE0 against HSE06": {"on_each_member's_sign": {"agree": 7, "disagree": 0}, "on_each_pair's_order": {"agree": 15, "disagree": 0, "too_close_to_tell": 6}, "mean_difference": 0.0557, "mean_absolute_difference_as_percent_of_the_mean_size": 3.8, "mean_absolute_difference_in_changes_between_members_as_percent_of_their_mean_size": 6.6}, "HISS against HSE06": {"on_each_member's_sign": {"agree": 7, "disagree": 0}, "on_each_pair's_order": {"agree": 14, "disagree": 0, "too_close_to_tell": 7}, "mean_difference": 0.246, "mean_absolute_difference_as_percent_of_the_mean_size": 16.6, "mean_absolute_difference_in_changes_between_members_as_percent_of_their_mean_size": 34.8}, "HSE06, relaxed against HSE06": {"on_each_member's_sign": {"agree": 7, "disagree": 0}, "on_each_pair's_order": {"agree": 15, "disagree": 0, "too_close_to_tell": 6}, "mean_difference": 0.00286, "mean_absolute_difference_as_percent_of_the_mean_size": 0.6, "mean_absolute_difference_in_changes_between_members_as_percent_of_their_mean_size": 8.8}, "r²SCAN against HSE06": {"on_each_member's_sign": {"agree": 5, "disagree": 0}, "on_each_pair's_order": {"agree": 7, "disagree": 0, "too_close_to_tell": 3}, "mean_difference": -0.094, "mean_absolute_difference_as_percent_of_the_mean_size": 6.2, "mean_absolute_difference_in_changes_between_members_as_percent_of_their_mean_size": 28.1}}}, {"quantity": "the barrier of the lowest hop found at charge 0 (from two H on metals to one H on metal and a hydroxyl), in eV", "methods_and_checks": ["Plane-wave PAW DFT, in periodic amorphous cells of about 72 metal atoms that a learned potential quenched and r²SCAN relaxed. r²SCAN found the structures, and the hybrids are single points there. DD-PBE0 has 1/ε∞ of exact exchange, and HISS is a double range-separated hybrid. \"HSE06, relaxed\" is no single point, but has each structure converged again in HSE06. At each charge DFT relaxed starting structures about the site, and for a full shell that stayed there a learned potential proposed more. The lowest form at the site was taken, which needn't be the lowest in the cell. Where hops were searched, it then settled, step by step, into any lower minimum that it reaches with its electrons kept, either over less than 0.2 eV or, if that minimum is no hop away, by a way no higher than its lowest hop. Values are for the settled form unless they say otherwise. At charge 0 only forms with both H on metals were searched, and others may lie lower. At +2, which was searched less widely, the pair is H₂, or one H on metal with a hydroxyl near it. A hop moves an O or H by over 1.5 Å to another site, or changes what an H is bonded to. It keeps any trapped electrons at every minimum and saddle on its way, and in r²SCAN has a barrier back of at least 0.15 eV. Its barrier is r²SCAN's highest saddle over the start, with no zero-point energy or correction for images. Where it has several, those within 0.1 eV of that one were tested too, and some lower ones, as where its prefactor is large. Its rate adds the waiting time over any of them that lengthens the wait by a quarter or more in some method. An untested one may still be the slowest. A rate is along that one way, and counts no time in any minimum but the start. A hop's end may fall further. A single hop may be undone, so these aren't the activation energies of diffusion. A hop is a site's lowest of its sort in r²SCAN, even where the defect would sooner ionise. A site has no value where none of that sort was converged, and may have none where its search suggests a lower one, so those that have one needn't be typical. Nor has it one in a method in which the hop is shallow, with a filled level at its start or a counted saddle over the conduction edge or within 0.3 eV of it. Against the RPA at the same structures, 36 barriers of defects with H were on average 12% lower in r²SCAN, and 7 to 8% in HSE06 and DD-PBE0, while HISS's scattered by 12%. For 24 of bare vacancies, the root mean square difference was 5% in HSE06 and DD-PBE0, 10% in r²SCAN and 14% in HISS. Converged again in cells eight times as large, in r²SCAN at the lower cutoff, 61 barriers moved by 0.10 eV (root mean square; 12% of their mean), and most where the defect rearranges the film widely. Nine more had saddles whose filled level lay over r²SCAN's conduction edge or within 0.3 eV of it, and at least four of those ionised. Even with their electrons kept at the defect, the nine fell by 25% on average (17% in HSE06 at those structures), and two by over 75%. We found no measured barrier or rate that is known to be this defect's, so these values are unchecked. Models of films' anneals and transistors' drift that were built on like calculations have missed their tests against measurements."], "members": [{"member": "cell 2, site 133 (InGa2)", "r²SCAN": 1.39, "HSE06": 1.37, "DD-PBE0": 1.39, "HISS": 1.46, "HSE06, relaxed": 1.38}, {"member": "cell 3, site 111 (InGa2)", "HSE06": 1.8, "DD-PBE0": 1.87, "HISS": 2.16, "HSE06, relaxed": 1.81}, {"member": "cell 4, site 131 (In2Ga)", "r²SCAN": 1.16, "HSE06": 1.15, "DD-PBE0": 1.19, "HISS": 1.31, "HSE06, relaxed": 1.15}, {"member": "cell 6, site 79 (In3Ga)", "r²SCAN": 1.35, "HSE06": 1.38, "DD-PBE0": 1.41, "HISS": 1.55, "HSE06, relaxed": 1.38}, {"member": "cell 7, site 116 (Ga3)", "r²SCAN": 1.29, "HSE06": 1.28, "DD-PBE0": 1.3, "HISS": 1.4, "HSE06, relaxed": 1.27}, {"member": "cell 8, site 73 (In2Ga)", "r²SCAN": 1.27, "HSE06": 1.32, "DD-PBE0": 1.35, "HISS": 1.47, "HSE06, relaxed": 1.32}], "agreement": {"margin": 0.05, "all methods": {"on_each_member's_sign": {"agree": 6, "disagree": 0}, "on_each_pair's_order": {"agree": 12, "disagree": 0, "too_close_to_tell": 3}}, "DD-PBE0 against HSE06": {"on_each_member's_sign": {"agree": 6, "disagree": 0}, "on_each_pair's_order": {"agree": 12, "disagree": 0, "too_close_to_tell": 3}, "mean_difference": 0.035, "mean_absolute_difference_as_percent_of_the_mean_size": 2.5, "mean_absolute_difference_in_changes_between_members_as_percent_of_their_mean_size": 8.6}, "HISS against HSE06": {"on_each_member's_sign": {"agree": 6, "disagree": 0}, "on_each_pair's_order": {"agree": 12, "disagree": 0, "too_close_to_tell": 3}, "mean_difference": 0.175, "mean_absolute_difference_as_percent_of_the_mean_size": 12.7, "mean_absolute_difference_in_changes_between_members_as_percent_of_their_mean_size": 41.9}, "HSE06, relaxed against HSE06": {"on_each_member's_sign": {"agree": 6, "disagree": 0}, "on_each_pair's_order": {"agree": 12, "disagree": 0, "too_close_to_tell": 3}, "mean_difference": 0.00167, "mean_absolute_difference_as_percent_of_the_mean_size": 0.4, "mean_absolute_difference_in_changes_between_members_as_percent_of_their_mean_size": 3.6}, "r²SCAN against HSE06": {"on_each_member's_sign": {"agree": 5, "disagree": 0}, "on_each_pair's_order": {"agree": 7, "disagree": 0, "too_close_to_tell": 3}, "mean_difference": -0.008, "mean_absolute_difference_as_percent_of_the_mean_size": 1.8, "mean_absolute_difference_in_changes_between_members_as_percent_of_their_mean_size": 32.7}}}]}